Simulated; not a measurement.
{"formula": "HgGa4Sb4Te", "space_group": "R3m", "property": "point defect", "of": {"defect": "interstitial H"}, "method": {"name": "r²SCAN+rVV10 supercell at one k-point, searched from several starting structures in PBEsol, corrected for its size, and set against HSE06's band edges", "program": "VASP 6.6.1, with our DFT code for the band edges and the permittivity, and pydefect 0.10.1 for the correction", "known_error": "Hydrogen's levels were 0.07 eV from measured ones on average in eight semiconductors; formation energies were 0.5 eV off for Schottky and Frenkel pairs, nearly all in halides, and a like calculation of neutral oxygen vacancies was 0.8 eV off."}, "notes": ["Charges from +1 to −1 were calculated, in a supercell of 70 atoms whose images lie 11.5 Å apart. There, at one mean-value k-point, away from Γ, VASP relaxed eleven defect structures with PBEsol, and then, with r²SCAN+rVV10, the best at each charge that the defect held. A relaxation stops, often at its first step in the second functional, once it is predicted to gain under 4 meV more in the first or 8 meV in the second, and that gain is counted. One that runs out of steps may have up to 50 meV left. The size correction (after Kumagai and Oba) uses a static permittivity of 15.3 to 15.4 by axis, from our DFT code's perturbation theory with r²SCAN. That functional gives this crystal a direct gap of only 0.22 eV, so the permittivity is a rough one, from a coarse k-mesh that avoids the points of high symmetry.", "H₂ is taken as no richer than at 1000 K and 1 bar, and all else is at 0 K.", "Only its likeliest places were calculated, so a lower one may have been missed. Only the nearest neighbours are listed, so longer bonds may be left out.", "The remaining notes are on the crystal's structure and ground state.", "Without spin–orbit coupling, a narrow gap in r²SCAN+rVV10 of a compound of Sb, Te, Hg or Tl can be too wide as well as too narrow.", "With spin–orbit coupling a gap in r²SCAN+rVV10 is usually too narrow, so it needn't be nearer the real one than the gap without."], "structure": {"cell": {"a": 4.352, "c": 54.059}, "sites": [["Hg", "3a", 0, 0, 0], ["Ga", "3a", 0, 0, 0.196], ["Ga", "3a", 0, 0, 0.3993], ["Ga", "3a", 0, 0, 0.594], ["Ga", "3a", 0, 0, 0.7976], ["Sb", "3a", 0, 0, 0.0502], ["Sb", "3a", 0, 0, 0.245], ["Sb", "3a", 0, 0, 0.4483], ["Sb", "3a", 0, 0, 0.8466], ["Te", "3a", 0, 0, 0.6425]], "relaxed_in": "r²SCAN+rVV10", "starting_structure": "a calculated one, made by putting other elements into a structure from the Materials Project or the Crystallography Open Database and relaxing it with the learned potential PET-OMat"}, "values": {"host_band_gap_eV": 0.57, "stable_charges": [1, -1], "transition_levels": [{"charges": "+1/-1", "above_valence_band_eV": 0.28, "below_conduction_band_eV": 0.29}], "formation_energy_with_fermi_level_at_valence_band_top_eV": {"+1": 1.5, "-1": 2.05}, "formation_energy_with_fermi_level_in_mid_gap_eV": 1.77, "growth_for_these_energies": {"favours_the_defect": "most", "chemical_potentials_from_elements_at_0_K_eV": {"H": -0.71}, "in_equilibrium_with": ["H₂ gas at 1000 K and 1 bar"]}}, "ground_state": {"method": "r²SCAN+rVV10", "program": "our DFT code", "energy_above_hull_meV_per_atom": 15, "magnetic_order": "none"}, "notes_on_the_results": {"notes": ["Aligned by the mean electrostatic potential, HSE06's valence-band top lies 0.16 eV below r²SCAN+rVV10's, and its conduction-band bottom 0.22 eV above r²SCAN+rVV10's, whose gap is 0.20 eV with the supercell's settings. Spin–orbit coupling is left out, and may narrow that gap by up to a few tenths of an eV. Unless it is said below, a deep level stays put while those edges move, so its depth changes by that edge's shift.", "The level (+1/−1) takes more than one electron at once (negative U), and there the charge 0 lies 0.26 eV higher by a hydrogen-like estimate.", "At a charge of +1, it has 1 Te at 1.68 Å. At a charge of −1, it has 1 Ga at 1.57 Å, and one Ga atom has moved 1.0 Å towards it."]}, "run_times": {"this_property": ["Our DFT code, r²SCAN single point, 2 runs (10 atoms): 8 s (49 k-points) and 14 s (169 k-points) on 4 vCPUs (AMD EPYC).", "Our DFT code, r²SCAN single point with band energies, 3 runs (10 atoms, 100 k-points): from 12 s (bands at 3 k-points) to 18 s (bands at 55 k-points) on 4 vCPUs (AMD EPYC), summing to 47 s.", "Our DFT code, HSE06 single point with band energies, 2 runs (10 atoms, 64 k-points, bands at 3 k-points): 2.3 to 2.4 min each on 16 vCPUs (AMD EPYC).", "Our DFT code, r²SCAN single point with band energies (10 atoms, 100 k-points, bands at 4 k-points): 12 s on 4 vCPUs (Intel Xeon 6975P-C).", "Our DFT code, r²SCAN DFPT permittivity and Born charges with their ground state (10 atoms, 25 k-points): 5.8 min on 4 vCPUs (AMD EPYC 9R45).", "Our DFT code, r²SCAN DFPT Γ-point phonons with their ground state (10 atoms, 25 k-points): 52 min on 4 vCPUs (Intel Xeon 6975P-C).", "pydefect, finite-size charge corrections, 11 runs: 2 s each on 4 vCPUs (Intel Xeon), summing to 22 s.", "Its runs, timed or not, include those on the perfect crystal, and any on an element, but not those behind its hull of competing phases."]}}